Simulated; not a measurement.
{"formula": "Al2SiO5", "space_group": "Pnnm", "property": "quasiparticle band gap", "method": {"name": "G₀W₀ from r²SCAN, without phonons or spin–orbit coupling", "program": "dft", "known_error": "In our tests on 11 crystals to which it gave over 7 eV, G₀W₀ from r²SCAN missed the measured band gap by 0.45 eV on average and by up to 0.9, and was too wide in all five oxides and too narrow in three of four fluorides."}, "notes": ["Those differ slightly, which adds to the error of any difference between the runs, and can by itself fail a check.", "Excitons absorb light below this gap: by some tens of meV in a covalent semiconductor, by up to several tenths of an eV in an oxide, and by 1 to 4 eV where molecular ions or separate groups, such as NO₂⁻ or VO₄³⁻, hold them.", "The DFT code gives the quasiparticle levels, and our own scripts extrapolate them in plane waves and k-points and interpolate them onto a denser mesh of k-points."], "values": {"band_gap_eV": 8.4, "gap_type": "direct", "valence_top_at": "Γ", "conduction_bottom_at": "Γ", "least_direct_gap_eV": 8.4, "numerical_error_eV": 0.1, "quasiparticle_weight_at_valence_top": 0.82, "quasiparticle_weight_at_conduction_bottom": 0.88, "gap_between_the_same_states_in_r²SCAN_eV": 5.67, "gap_between_the_same_states_with_bare_exchange_eV": 15.3}, "measured": ["Measured: band gap 9.2 eV (andalusite, 300 K, normal-incidence specular reflectance)."], "structure": {"cell": {"a": 7.791, "b": 7.897, "c": 5.558}, "sites": [["Al", "4e", 0, 0, 0.2418], ["Al", "4g", 0.1297, 0.3612, 0], ["Si", "4g", 0.2462, 0.7484, 0], ["O", "4g", 0.0773, 0.1371, 0], ["O", "4g", 0.1029, 0.5999, 0], ["O", "4g", 0.4247, 0.6376, 0], ["O", "8h", 0.2298, 0.8666, 0.2396]], "relaxed_in": "r²SCAN", "starting_structure": "a measured one from the Crystallography Open Database"}, "ground_state": {"method": "r²SCAN", "program": "dft", "energy_above_hull_meV_per_atom": 0, "band_gap_eV": 5.67, "magnetic_order": "none"}, "notes_on_the_results": {"notes": ["On 16 k-points, with the screening and the empty bands cut off at 100 eV, G₀W₀'s gap is an unconverged 7.78 eV. Extrapolating the mesh, from 8 and 16 points, changes that by −0.01 eV. Extrapolating the basis, by runs with harder PAW files and cutoffs of up to 260 eV on a coarser mesh, and by a remainder that is fitted to higher cutoffs in small cells, changes it by +0.63 eV. The numerical error is about ±0.10 eV, mostly from the basis.", "Leaving out phonons usually makes so wide a gap wider than the real one, but G₀W₀ itself can fall short here, and the two errors then partly cancel: against measured gaps with the phonons' narrowing removed, G₀W₀ from r²SCAN was 0.3 eV too narrow in MgO and 0.9 in LiF."]}, "run_times": {"this_property": ["G₀W₀@r²SCAN quasiparticle energies with their ground state, 2 runs (32 atoms, 856 bands, 100 eV screening cutoff): 19 s (2 k-points) and 57 s (8 k-points) on 4 vCPUs (Intel Xeon).", "G₀W₀@r²SCAN quasiparticle energies with their ground state (32 atoms, 16 k-points, 856 bands, 100 eV screening cutoff): 27 s on 16 vCPUs (AMD EPYC).", "G₀W₀@r²SCAN quasiparticle energies with their ground state, 2 runs (32 atoms, 2 k-points): 2.9 min (947 bands, 105 eV screening cutoff) and 26 min (1,758 bands, 165 eV screening cutoff) on 4 vCPUs.", "G₀W₀@r²SCAN quasiparticle energies with their ground state (32 atoms, 2 k-points, 3,367 bands, 260 eV screening cutoff): 30 min on 16 vCPUs (AMD EPYC).", "r²SCAN single point with band energies (32 atoms, 24 k-points, bands at 2 k-points): 11 s on 4 vCPUs (AMD EPYC).", "Together these used 10 vCPU-hours."]}}